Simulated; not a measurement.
{"property": "core-level binding energies and their shifts (XPS)", "surface": "bare monoclinic HfO₂(001)", "species": "SiF4 (silicon tetrafluoride), after a reaction on the surface. It is split into F3Si (bonded to the surface's Hf and O) and F (bonded to the surface's Hf). Within the adsorbate 1 Si–F bond opened. Within the slab 1 Hf–O bond opened and 1 Hf–O bond formed.", "structure_from": "r²SCAN+rVV10 in our DFT code relaxed it, after a search with a learned potential. That search was for the whole adsorbate and met this product on the way, so other products may lie lower, and the barrier to it wasn't calculated. In that functional it lies at -3.26 eV from the clean slab and the free adsorbate.", "series": ["Core levels of the products of the adsorption of the compounds SiX4 on bare monoclinic HfO₂(001), changing the ligands", "Core levels of the products of the adsorption of SiF4 on monoclinic HfO₂(001), changing how the surface is ended"], "slab": "The slab was cut from the bulk crystal, with 4 trilayers, of which the lowest is held. Its back is bare and relaxed. Here its cell has 64 O, 32 Hf, Si and 4 F in all, on 1.06 nm², which makes 0.95 of the added species per nm². The clean face is metastable, as a rearranged form of a slab of 96 atoms lies about 0.4 eV lower in r²SCAN+rVV10.", "definition": "A binding energy is the energy that takes one electron out of that atom's core shell, with the other electrons relaxed and the nuclei held, as in the main line of an X-ray photoelectron spectrum (XPS). It counts from the clean face's vacuum level, with the substrate's own lines held where they are on the clean face, as spectra are aligned in practice. A measured spectrum counts from the sample's Fermi level, and so lies several eV lower, so it's the distances between the lines here, the substrate's included, that compare with one. A shift is this line less the other, so that a positive one is a higher binding energy. Its initial-state part is the change in the depth of the shell's Kohn–Sham level without a hole, and its final-state part is the rest, which is negative where the hole is better screened. Satellites, multiplets and vibrations are left out.", "method": "Plane-wave PAW DFT in VASP 6.6.1, in r²SCAN, HSE06 and PBEsol, all on that one structure, with a cutoff of 450 eV, real-space projectors, Gaussian smearing of 0.05 eV, the Γ point, and the Coulomb kernel cut off across the vacuum. The PAW files are O, Hf_sv_GW, Si_GW and F. Each energy is the difference of two self-consistent total energies, with and without the hole (ΔSCF). The hole is spherical and has no spin, and the rest of the core is frozen. The runs have no spin. The electron leaves the slab. Our own classical correction turns the thin slab, with a hole in every cell, into a thick solid with one hole. It treats the hole as a charge in a layered dielectric (after Komsa and Pasquarello, Phys. Rev. Lett. 110, 095505, 2013), whose permittivity is the slab's own answer to a field in r²SCAN. With a hole the bands' fillings are held, with few or no empty bands, so VASP's warnings of too few bands and of their order are expected. The energy is minimised until a step gains under 3 meV, or for at most 16 steps (twice, if those still gain over 30), in PBEsol from the ground state's orbitals, and then in each other functional from the last one's. That aims at the state which grows out of the ground state, though where the hole pulls an empty level down, electrons can drift into it. Charges are Bader's, from critic2, and count the hole's own. They're only a rough guide to a shift, since a hole makes its atom's basin swell, and the border between two atoms of one element moves easily. So a species' gain of Bader electrons overstates what the hole draws from the slab, most of all where its atom is bonded to the surface. A bond here is a distance within about 0.4 Å of the sum of two covalent radii.", "scale": "The calculation gives only differences, so each functional is made to match one measured line of each element, which no shift depends on: Si 2p3/2 at 107.1 eV in SiH4 gas (our estimate from the 107.3 eV that Ozaki et al., 2016 give for Si 2p, which we take for the doublet's centre); F 1s at 694.31 eV in HF gas (as given by Beach, 1985); Hf 4f7/2 at 14.2 eV from the Fermi level in hafnium (as given by the X-Ray Data Booklet), with HSE06 made to match r²SCAN on HfCl4 gas instead; O 1s at 539.9 eV in H2O gas (as given by Ozaki et al., 2016). ", "known_errors": "Our lab check was on OH, water and small molecules on oxides, half of them on TiO₂. r²SCAN missed 14 measured shifts between two lines of one element in one sample by 0.30 eV on average, or 11% of their mean size (HSE06 by 0.31 eV and PBEsol by 0.29 eV), and by 1.1 at most, and had the right sign in 14 of the 14 of 0.2 eV or more. It missed 4 distances between lines of unlike elements by 0.34 eV on average, or 0.16% (HSE06 by 0.26 eV and PBEsol by 0.53 eV), and by 0.5 at most. That met our own marks. It had no case like this one, with such a species on this sort of substrate, so these values' errors may be larger. A transition metal's own line in a compound is less sure: r²SCAN missed 6 measured shifts of Ti, Cr, Fe and Co between gases by 0.45 eV on average, or 18% (HSE06 by 0.30 eV). The scale of Hf is set in a metallic crystal, and carries over to other materials less well. On such scales r²SCAN's binding energies of gases were off from measurements by -0.1 to +0.1 eV for Sn, -1.2 to -0.3 eV for Ti, -1.1 to -0.3 eV for Cr, +0.3 to +0.4 eV for Fe and +0.2 to +0.9 eV for Co (at most 0.3%), and no other element was tested. A distance between such a line and another element's has that error too, and shifts between like compounds should be surer. On the molecules by which we chose the PAW files, r²SCAN's shifts differed on average from those of all-electron PySCF, whose whole core relaxes, by 0.18 eV for Si (7%; 6 molecules; 0.11 eV in the final-state part alone), 0.03 eV for F (3%; 8 molecules; 0.01 eV in the final-state part alone), 0.04 eV for Hf (2%; 3 molecules; 0.25 eV in the final-state part alone) and 0.03 eV for O (2%; 8 molecules; 0.05 eV in the final-state part alone). In tests on a few insulators and semiconductors, a line moved by 0.03 eV on average and 0.16 at most with the holes twice as far apart, at the same coverage (21 holes, in PBEsol); by 0.03 eV on average and 0.10 at most with a thicker slab (9 holes, in PBEsol); by 0.01 eV on average and 0.08 at most with a finer k-mesh (15 holes, in PBEsol); by 0.03 eV on average and 0.13 at most with a cutoff of 600 eV and exact projectors (9 holes, in r²SCAN). Between our thin slabs of one compound, the distance of the substrate's own lines from each other varies by up to about 0.4 eV (0.7 in SrTiO₃). No shift of a surface species from a free molecule was checked against measurements, and such a one also has the error of the face's vacuum level. The lines are for this coverage, and include the field of the species in the other cells. In three PBEsol tests outside metals, a quarter of the coverage moved a line by 0.14 to 0.37 eV, or 14 to 27% of the species' change to the vacuum level. A line also depends on its structure: bonds 0.02 Å shorter moved one molecule's Hf 4f by 0.22 eV.", "substrate": {"about": "Its own lines are of a hole on one atom near the clean slab's middle, which is only 5 Å under its outermost atoms, moved by their initial-state shifts to the mean of that element's atoms there.", "binding_energy_eV": {"Hf 4f7/2": {"r²SCAN": 22.11, "HSE06": 22.1, "PBEsol": 21.76}, "O 1s": {"r²SCAN": 536.05, "HSE06": 536.04, "PBEsol": 536.18}}, "standard_deviation_of_those_atoms'_levels_in_r²SCAN_eV": {"Hf": 0.02, "O": 0.19}, "electronic_permittivity_in_the_slab's_middle_in_r²SCAN": 4.2, "change_of_the_vacuum_level_from_the_clean_face's_in_r²SCAN_eV": 0.26}, "lines": [{"line": "Si 2p3/2", "atom": "Si1", "which_is": "Si in F3Si, bonded to 3 F, and to O of the surface", "atoms_like_it_with_itself": 1, "bond_lengths_ang": {"F": [1.55, 1.56, 1.62], "surface O": [1.59]}, "height_over_the_clean_face's_outermost_heavy_atom_ang": 1.4, "binding_energy_eV": {"r²SCAN": 110.35, "HSE06": 110.45, "PBEsol": 110.03}, "shifts": [{"from": "free SiF4's Si bonded to 4 F", "eV": {"r²SCAN": -1.52, "HSE06": -1.52, "PBEsol": -1.56}, "initial-state_part_in_r²SCAN_eV": 0.25, "final-state_part_in_r²SCAN_eV": -1.77}], "in_r²SCAN": {"bader_charge_without_and_with_the_hole_e": [3.25, 3.56], "species'_gain_of_bader_electrons_with_the_hole": 0.33, "correction_for_the_hole's_images_already_included_eV": 3.28}}, {"line": "F 1s", "atom": "F2", "which_is": "F, bonded to 2 Hf of the surface", "atoms_like_it_with_itself": 1, "bond_lengths_ang": {"surface Hf": [2.05, 2.23]}, "height_over_the_clean_face's_outermost_heavy_atom_ang": 0.3, "binding_energy_eV": {"r²SCAN": 690.6, "HSE06": 690.54, "PBEsol": 690.59}, "shifts": [{"from": "free SiF4's F bonded to Si", "eV": {"r²SCAN": -3.97, "HSE06": -4.01, "PBEsol": -3.94}, "initial-state_part_in_r²SCAN_eV": -1.26, "final-state_part_in_r²SCAN_eV": -2.71}], "in_r²SCAN": {"bader_charge_without_and_with_the_hole_e": [-0.75, -0.01], "species'_gain_of_bader_electrons_with_the_hole": 0.24, "correction_for_the_hole's_images_already_included_eV": 3.01}}, {"line": "F 1s", "atom": "F3", "which_is": "F in F3Si, bonded to Si, and to Hf of the surface", "atoms_like_it_with_itself": 1, "bond_lengths_ang": {"Si": [1.62], "surface Hf": [2.32]}, "height_over_the_clean_face's_outermost_heavy_atom_ang": 0.9, "binding_energy_eV": {"r²SCAN": 694.02, "HSE06": 693.99, "PBEsol": 693.86}, "shifts": [{"from": "free SiF4's F bonded to Si", "eV": {"r²SCAN": -0.55, "HSE06": -0.56, "PBEsol": -0.67}, "initial-state_part_in_r²SCAN_eV": 1.32, "final-state_part_in_r²SCAN_eV": -1.87}], "in_r²SCAN": {"bader_charge_without_and_with_the_hole_e": [-0.84, -0.04], "species'_gain_of_bader_electrons_with_the_hole": 0.16, "correction_for_the_hole's_images_already_included_eV": 3.18}}, {"line": "F 1s", "atom": "F4", "which_is": "F in F3Si, bonded to Si", "atoms_like_it_with_itself": 2, "bond_lengths_ang": {"Si": [1.56]}, "height_over_the_clean_face's_outermost_heavy_atom_ang": 2.0, "binding_energy_eV": {"r²SCAN": 693.18, "HSE06": 693.16, "PBEsol": 693.1}, "shifts": [{"from": "free SiF4's F bonded to Si", "eV": {"r²SCAN": -1.39, "HSE06": -1.39, "PBEsol": -1.43}, "initial-state_part_in_r²SCAN_eV": -0.01, "final-state_part_in_r²SCAN_eV": -1.38}], "in_r²SCAN": {"bader_charge_without_and_with_the_hole_e": [-0.82, 0.01], "species'_gain_of_bader_electrons_with_the_hole": 0.15, "range_of_the_like_atoms'_initial-state_shifts_from_this_one_eV": [0.0, 0.15], "correction_for_the_hole's_images_already_included_eV": 3.4}}, {"line": "Hf 4f7/2", "atom": "Hf5", "which_is": "surface Hf bonded to 4 O, and to 2 F of the species", "atoms_like_it_with_itself": 1, "bond_lengths_ang": {"O": [1.91, 2.0, 2.12, 2.13], "species F": [2.05, 2.32]}, "height_over_the_clean_face's_outermost_heavy_atom_ang": -0.8, "binding_energy_eV": {"r²SCAN": 22.42, "HSE06": 22.43, "PBEsol": 22.08}, "shifts": [{"from": "the substrate's own line", "eV": {"r²SCAN": 0.31, "HSE06": 0.33, "PBEsol": 0.32}, "initial-state_part_in_r²SCAN_eV": -0.02, "final-state_part_in_r²SCAN_eV": 0.33}], "in_r²SCAN": {"bader_charge_without_and_with_the_hole_e": [2.6, 2.77], "correction_for_the_hole's_images_already_included_eV": 2.86}}, {"line": "O 1s", "atom": "O6", "which_is": "surface O bonded to 2 Hf, and to Si of the species", "atoms_like_it_with_itself": 1, "bond_lengths_ang": {"Hf": [2.11, 2.35], "species Si": [1.59]}, "height_over_the_clean_face's_outermost_heavy_atom_ang": 0.1, "binding_energy_eV": {"r²SCAN": 538.06, "HSE06": 538.07, "PBEsol": 538.06}, "shifts": [{"from": "the substrate's own line", "eV": {"r²SCAN": 2.01, "HSE06": 2.03, "PBEsol": 1.87}, "initial-state_part_in_r²SCAN_eV": 1.03, "final-state_part_in_r²SCAN_eV": 0.98}], "in_r²SCAN": {"bader_charge_without_and_with_the_hole_e": [-1.52, -0.87], "correction_for_the_hole's_images_already_included_eV": 3.04}}, {"line": "Hf 4f7/2", "atom": "Hf7", "which_is": "surface Hf bonded to 6 O, and to F of the species", "atoms_like_it_with_itself": 1, "bond_lengths_ang": {"O": [2.01, 2.07, 2.07, 2.18, 2.22, 2.63], "species F": [2.23]}, "height_over_the_clean_face's_outermost_heavy_atom_ang": -1.0, "binding_energy_eV": {"r²SCAN": 22.1, "HSE06": 22.09, "PBEsol": 21.76}, "shifts": [{"from": "the substrate's own line", "eV": {"r²SCAN": -0.02, "HSE06": -0.01, "PBEsol": 0.0}, "initial-state_part_in_r²SCAN_eV": -0.18, "final-state_part_in_r²SCAN_eV": 0.16}], "in_r²SCAN": {"bader_charge_without_and_with_the_hole_e": [2.65, 2.78], "correction_for_the_hole's_images_already_included_eV": 2.84}}, {"line": "Hf 4f7/2", "atom": "Hf8", "which_is": "surface Hf bonded to 6 O", "atoms_like_it_with_itself": 1, "bond_lengths_ang": {"O": [2.02, 2.03, 2.04, 2.1, 2.23, 2.35]}, "height_over_the_clean_face's_outermost_heavy_atom_ang": -0.9, "binding_energy_eV": {"r²SCAN": 22.12, "HSE06": 22.12, "PBEsol": 21.79}, "shifts": [{"from": "the substrate's own line", "eV": {"r²SCAN": 0.01, "HSE06": 0.02, "PBEsol": 0.03}, "initial-state_part_in_r²SCAN_eV": -0.17, "final-state_part_in_r²SCAN_eV": 0.18}], "in_r²SCAN": {"bader_charge_without_and_with_the_hole_e": [2.62, 2.77], "correction_for_the_hole's_images_already_included_eV": 2.85}}], "agreement_of_the_functionals": {"shifts_whose_sign_they_agree_on": 6, "shifts_whose_sign_they_disagree_on": 0, "other_shifts_within_0.1_eV_of_zero_in_one_or_more": 2, "their_mean_span": "0.06 eV, or 5% of the shifts' mean size"}, "clean_face's_top_atoms'_binding_energies_in_r²SCAN_eV": ["O bonded to 2 Hf, 0.3 Å deep: 535.15", "Hf bonded to 5 O, 0.9 Å deep: 22.14", "Hf bonded to 6 O, 1.1 Å deep: 21.97", "O bonded to 3 Hf, 1.7 Å deep: 536.33", "O bonded to 4 Hf, 2.0 Å deep: 536.36", "O bonded to 4 Hf, 2.6 Å deep: 536.13"], "structure": {"about": "In Å, with z along the outward normal. The atoms with lines are numbered, and the rest of the species and the slab's nearest atoms follow.", "cell_ang": [[10.179, 0.0, 0.0], [0.0, 10.368, 0.0], [0.0, 0.0, 23.0]], "atoms": ["Si1 0.00 0.00 0.00", "F2 -3.40 -0.51 -1.03", "F3 -1.22 0.94 -0.50", "F4 -0.74 -1.23 0.63", "Hf5 -2.79 1.06 -2.20", "O6 0.84 -0.48 -1.27", "Hf7 -4.72 -1.67 -2.40", "Hf8 -7.64 0.81 -2.26", "F 0.78 0.75 1.11", "O -3.84 2.37 -1.30", "O -1.27 2.12 -2.95", "O -6.09 -0.38 -1.71", "O -6.37 2.19 -2.99", "O -8.82 2.20 -1.36", "O -6.17 -3.00 -3.05", "O -3.75 -3.21 -1.40", "O -8.16 -0.74 -3.59", "Hf 0.69 -2.09 -2.63", "O -3.67 1.92 -3.92", "O -3.19 -0.58 -3.51", "O -5.47 -0.98 -4.37", "O -8.69 1.80 -3.96", "O -3.42 -3.32 -3.99", "O 1.58 -3.37 -1.41", "O -10.59 -0.94 -4.23", "Hf -4.92 3.49 -2.52", "Hf -2.07 2.96 -4.82", "Hf -7.19 2.95 -4.83", "Hf -7.03 -2.15 -4.89", "Hf -4.30 0.38 -5.23", "Hf -9.40 0.34 -5.21", "Hf -9.96 3.42 -2.47", "O -1.13 -2.89 -2.84"]}, "run_times": ["the ground state of a slab in VASP, in PBEsol and then r²SCAN and then HSE06, with its answer to a field (101 atoms): 2,601 s on 16 vCPUs (AMD EPYC).", "a core hole of a slab in VASP, in PBEsol and then r²SCAN and then HSE06, 8 runs (101 atoms): 1,210 to 1,741 s each on 16 vCPUs (AMD EPYC, Intel Xeon)."]}